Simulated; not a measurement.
{"material": "amorphous SiO₂/largely crystalline HfO₂ with an oxide layer of 75% Ba and 25% Cs", "family": "dipole layers between amorphous silica and largely crystalline hafnia", "design": {"dopant": "Ba", "codopant": "Cs", "share": 25}, "added_cations_1e14_per_cm2": {"Ba": 5.44, "Cs": 1.81}, "method": "Learned potentials made this structure. NEP89 quenched the two films, and PET-MAD relaxed them, and then, with every mass set to 25 u, melted the middle of the stack at 5000 K, held it at 3200 K for 4.5 ps, cooled it to 1400 K in 9 ps and then to 100 K, and relaxed it. r²SCAN at 500 eV (PAW, Γ point, dipole correction) then relaxed it for up to 12 steps, towards 0.12 eV/Å. Atoms tagged 0 stayed where the potentials put them, and those tagged 2 moved as one body. The undoped stacks' and crystalline oxides' values were calculated beforehand in the DFT code, with the same PAW files. A threshold shift is the vacuum step of a blank, which is the same stack with a layer of HfO₂, less this stack's.", "check_against_measurements": "This method missed its check: for six elements, differences between mean shifts were 0.32 V off, where 0.25 was allowed and predicting no change gives 0.44. That supports a large change's direction, and not its size. The other quantities are unchecked. No measured shift was compared for Ba. No measured shift was compared for Cs.", "limits": "There is no silicon channel, gate metal or fixed charge, and the layer was put at the interface by hand. The potentials have no explicit long-range electrostatics. PET-MAD's energies favour large dipoles more than r²SCAN's do, so it probably exaggerates differences between layers. The slab's free faces can set its gap. The melt's height is fixed by an assumed volume for each oxide, which the added thickness mostly repeats.", "note": "This is one small glass. Its step scatters from glass to glass by 0.6 to 1.2 V, depending on the layer, so only the mean of many is a prediction. A state's shares are as the DFT code divides it among the atoms, and another division would give other shares.", "zero_of_the_shifts": "The blank only adds HfO₂ to HfO₂, which should shift nothing, yet its vacuum step lies 0.26 ± 0.05 V from that of the stack with no layer, for an unknown cause. So the zero of these shifts is unsure by about that much, and those from the blank were mostly more negative than the measured ones.", "threshold_shift_of_all_cells_V": {"mean": -1.542, "standard_error": 0.089, "cells": 127, "mean_from_the_stack_with_no_layer": -1.273}, "r2SCAN": {"vacuum_step_hafnia_less_silica_eV": 0.137, "slab_gap_eV": 3.981, "highest_filled_state_shares": {"Si": 0.01, "O": 0.95, "Hf": 0.04, "Ba": 0.0, "Cs": 0.0}, "lowest_empty_state_shares": {"Si": 0.25, "O": 0.72, "Hf": 0.0, "Ba": 0.01, "Cs": 0.02}, "threshold_shift_V": -1.509, "largest_force_left_eV_per_angstrom": 0.183, "dopants": {"Ba": {"effective_coordination_number": 5.88, "oxygen_bond_angstrom": 2.709, "share_of_its_oxygens_on_Si": 0.38, "share_of_its_oxygens_on_Hf": 0.69}, "Cs": {"effective_coordination_number": 7.62, "oxygen_bond_angstrom": 3.129, "share_of_its_oxygens_on_Si": 0.74, "share_of_its_oxygens_on_Hf": 0.42}}, "Si_O_Si_bridges": 43, "oxygens_on_one_Si": 10, "O_O_bonds": 0}, "structure_from_the_learned_potentials": {"cell_angstrom": [10.5, 10.5, 29.0], "elements": "Si Si Si O Si O Si O O O O Si Si Si Si O O Si O Si Si O O Si O Si O O Si O O Si O Si O Si Si O Si Si Si O O O O O O O O Si O O O O Si O O O O O O O O O O O O O O O O O O Hf Hf O O O O O O O O O Hf O O O O O O O O Hf O O O Hf O Hf O O Hf O Hf Hf Hf O O O Hf O O Hf Hf O O Hf O O Hf Hf O O O Hf Hf O O Hf Hf O Hf O O O O Hf Hf O O Hf O O Ba Cs O Ba Cs O O Ba O Ba Ba O O O Ba", "tags": "101111000111011101011101101001101000010001110000010101001001000001010111211112112111222122212111221211221122222222112222112121111211212112121221111111111111111", "positions_angstrom": [[4.78, 8.281, 12.707], [4.583, 10.281, 5.95], [4.492, 6.257, 10.346], [10.446, 8.145, 13.069], [0.245, 9.013, 11.726], [8.222, 3.861, 9.917], [7.96, 3.932, 8.336], [3.571, 0.845, 5.192], [2.392, 4.998, 7.454], [5.192, 2.308, 11.334], [5.709, 6.928, 9.465], [10.309, 7.136, 14.475], [2.43, 1.911, 5.709], [4.706, 2.005, 12.914], [4.412, 3.194, 10.222], [3.192, 0.583, 9.768], [4.439, 0.126, 7.553], [1.31, 3.248, 11.114], [9.932, 1.533, 7.208], [9.224, 4.841, 10.758], [9.718, 1.288, 11.086], [4.502, 6.833, 11.842], [4.771, 2.489, 8.731], [3.095, 0.004, 11.307], [4.963, 4.704, 10.375], [3.667, 1.329, 8.355], [3.099, 6.477, 9.579], [2.744, 3.464, 5.281], [8.448, 7.494, 6.507], [8.831, 4.889, 12.29], [3.261, 1.158, 12.469], [3.612, 7.319, 6.237], [1.268, 3.436, 12.689], [7.721, 10.218, 5.768], [0.664, 5.128, 5.588], [2.115, 6.365, 8.286], [6.062, 6.389, 7.976], [9.113, 2.183, 12.264], [2.249, 4.91, 5.829], [8.604, 1.15, 8.062], [9.87, 1.815, 5.604], [2.792, 3.326, 10.412], [10.459, 8.36, 10.27], [8.905, 6.307, 10.041], [9.361, 3.34, 5.267], [0.924, 1.578, 5.14], [7.606, 2.42, 7.877], [9.434, 7.773, 7.785], [8.337, 8.736, 5.466], [9.943, 7.234, 9.23], [4.711, 6.505, 7.115], [4.622, 3.37, 13.735], [7.852, 10.403, 7.381], [9.706, 10.27, 11.762], [9.651, 4.77, 6.011], [9.295, 4.494, 7.583], [0.656, 6.303, 8.832], [6.132, 10.405, 5.423], [3.072, 6.178, 5.181], [6.363, 8.336, 12.926], [4.128, 8.732, 5.651], [7.008, 7.414, 7.201], [8.808, 6.131, 5.676], [6.715, 4.896, 7.965], [2.352, 7.602, 7.247], [5.582, 0.94, 13.735], [8.712, 0.802, 5.025], [1.734, 9.674, 11.724], [2.51, 1.845, 7.336], [8.928, 0.968, 9.643], [8.79, 7.095, 15.107], [0.254, 4.336, 10.482], [8.543, 1.73, 23.902], [8.36, 3.235, 19.659], [8.655, 10.416, 19.838], [10.388, 4.945, 16.808], [8.239, 0.707, 16.106], [8.513, 3.481, 21.947], [9.84, 2.754, 18.206], [8.298, 4.066, 14.862], [0.859, 8.716, 23.975], [4.461, 8.917, 20.294], [9.733, 1.639, 20.403], [2.337, 5.507, 19.119], [4.668, 5.219, 22.431], [8.547, 8.723, 23.911], [8.51, 10.47, 21.955], [2.179, 8.469, 18.633], [5.788, 3.472, 22.135], [3.298, 1.723, 23.913], [8.516, 6.981, 21.946], [0.02, 2.26, 15.043], [0.543, 6.975, 22.146], [3.618, 3.653, 19.675], [4.82, 6.998, 18.185], [9.879, 4.969, 20.148], [3.299, 8.714, 23.902], [7.257, 6.972, 23.528], [5.034, 0.161, 17.685], [9.923, 5.227, 22.433], [4.821, 3.791, 18.121], [3.922, 8.272, 14.043], [7.252, 3.476, 23.528], [3.264, 6.952, 21.953], [8.8, 6.784, 19.746], [5.496, 0.107, 19.522], [9.923, 8.722, 22.444], [3.258, 10.476, 21.957], [3.259, 3.463, 21.948], [3.297, 5.21, 23.908], [9.924, 1.724, 22.44], [0.857, 1.725, 23.97], [0.854, 5.224, 23.965], [7.255, 10.474, 23.536], [6.087, 5.376, 18.395], [7.65, 3.977, 17.814], [0.536, 3.474, 22.149], [2.008, 10.47, 23.545], [6.108, 8.72, 23.959], [0.537, 10.472, 22.162], [9.982, 1.349, 16.73], [0.626, 4.571, 18.565], [6.102, 5.223, 23.957], [7.06, 9.352, 19.322], [8.544, 5.231, 23.898], [3.494, 7.178, 19.609], [0.558, 8.592, 17.541], [7.757, 6.767, 18.042], [1.104, 0.056, 16.738], [2.007, 6.966, 23.538], [8.435, 5.357, 16.372], [9.754, 10.065, 18.209], [4.667, 1.724, 22.437], [10.357, 6.947, 18.476], [6.105, 1.729, 23.96], [1.93, 2.993, 18.889], [9.588, 8.655, 20.396], [4.675, 8.718, 22.435], [9.996, 3.703, 13.725], [5.783, 10.473, 22.151], [4.272, 9.412, 11.56], [2.007, 3.47, 23.536], [5.789, 6.968, 22.137], [4.619, 5.365, 20.288], [6.495, 5.39, 13.424], [6.643, 9.605, 10.007], [0.256, 5.632, 14.121], [6.103, 2.358, 16.263], [2.971, 5.386, 15.42], [6.354, 5.605, 16.226], [0.713, 1.767, 10.672], [6.378, 8.529, 16.744], [7.363, 5.133, 20.006], [2.49, 10.222, 14.726], [1.867, 0.5, 19.707], [7.201, 1.522, 19.585], [4.366, 1.751, 20.255], [0.75, 7.928, 15.589], [7.873, 10.383, 13.731]]}, "structure_after_r2SCAN": {"cell_angstrom": [10.5, 10.5, 29.0], "elements": "Si Si Si O Si O Si O O O O Si Si Si Si O O Si O Si Si O O Si O Si O O Si O O Si O Si O Si Si O Si Si Si O O O O O O O O Si O O O O Si O O O O O O O O O O O O O O O O O O Hf Hf O O O O O O O O O Hf O O O O O O O O Hf O O O Hf O Hf O O Hf O Hf Hf Hf O O O Hf O O Hf Hf O O Hf O O Hf Hf O O O Hf Hf O O Hf Hf O Hf O O O O Hf Hf O O Hf O O Ba Cs O Ba Cs O O Ba O Ba Ba O O O Ba", "tags": "101111000111011101011101101001101000010001110000010101001001000001010111211112112111222122212111221211221122222222112222112121111211212112121221111111111111111", "positions_angstrom": [[4.722, 8.284, 12.652], [4.583, 10.281, 5.95], [4.462, 6.253, 10.342], [10.285, 8.117, 12.806], [0.246, 9.043, 11.581], [8.237, 3.889, 9.908], [7.96, 3.932, 8.336], [3.571, 0.845, 5.192], [2.392, 4.998, 7.454], [5.195, 2.275, 11.271], [5.691, 6.916, 9.466], [10.232, 7.107, 14.155], [2.43, 1.911, 5.709], [4.656, 1.895, 12.803], [4.394, 3.192, 10.207], [3.166, 0.564, 9.721], [4.439, 0.126, 7.553], [1.299, 3.256, 11.118], [9.932, 1.533, 7.208], [9.268, 4.844, 10.756], [9.715, 1.344, 11.04], [4.402, 6.818, 11.836], [4.771, 2.489, 8.731], [3.087, -0.059, 11.238], [4.949, 4.704, 10.373], [3.667, 1.329, 8.355], [3.081, 6.482, 9.574], [2.744, 3.464, 5.281], [8.448, 7.494, 6.507], [8.876, 4.879, 12.274], [3.215, 1.101, 12.375], [3.612, 7.319, 6.237], [1.229, 3.396, 12.688], [7.721, 10.218, 5.768], [0.664, 5.128, 5.588], [2.115, 6.365, 8.286], [6.062, 6.389, 7.976], [9.031, 2.206, 12.17], [2.249, 4.91, 5.829], [8.604, 1.15, 8.062], [9.87, 1.815, 5.604], [2.79, 3.335, 10.416], [10.469, 8.447, 10.107], [8.933, 6.324, 10.052], [9.361, 3.34, 5.267], [0.924, 1.578, 5.14], [7.606, 2.42, 7.877], [9.434, 7.773, 7.785], [8.337, 8.736, 5.466], [9.952, 7.23, 9.209], [4.711, 6.505, 7.115], [4.519, 3.23, 13.652], [7.852, 10.403, 7.381], [9.78, 10.325, 11.673], [9.651, 4.77, 6.011], [9.295, 4.494, 7.583], [0.648, 6.289, 8.797], [6.132, 10.405, 5.423], [3.072, 6.178, 5.181], [6.299, 8.252, 12.891], [4.128, 8.732, 5.651], [7.008, 7.414, 7.201], [8.808, 6.131, 5.676], [6.715, 4.896, 7.965], [2.352, 7.602, 7.247], [5.524, 0.804, 13.579], [8.712, 0.802, 5.025], [1.764, 9.58, 11.613], [2.51, 1.845, 7.336], [8.911, 0.967, 9.621], [8.712, 7.02, 14.781], [0.292, 4.368, 10.45], [8.091, 1.541, 23.318], [7.938, 3.083, 19.176], [8.143, 10.227, 19.251], [10.228, 4.532, 16.0], [7.967, 0.685, 15.707], [8.06, 3.292, 21.363], [9.424, 2.65, 17.73], [8.099, 3.994, 14.621], [0.406, 8.527, 23.391], [3.996, 8.739, 19.703], [9.268, 1.427, 19.821], [1.898, 5.273, 18.568], [4.215, 5.029, 21.847], [8.094, 8.534, 23.327], [8.058, 10.28, 21.371], [1.544, 8.169, 18.372], [5.335, 3.283, 21.551], [2.845, 1.534, 23.33], [8.063, 6.791, 21.362], [-0.056, 1.966, 14.768], [0.09, 6.786, 21.562], [3.187, 3.478, 19.057], [4.294, 6.818, 17.606], [9.473, 4.786, 19.577], [2.846, 8.524, 23.318], [6.804, 6.782, 22.944], [4.407, -0.018, 17.076], [9.47, 5.038, 21.849], [4.454, 3.677, 17.566], [3.854, 8.394, 13.976], [6.799, 3.287, 22.944], [2.811, 6.763, 21.37], [8.344, 6.551, 19.229], [4.984, -0.062, 18.896], [9.471, 8.532, 21.86], [2.805, 10.286, 21.373], [2.806, 3.274, 21.364], [2.844, 5.02, 23.324], [9.471, 1.535, 21.856], [0.404, 1.535, 23.386], [0.401, 5.035, 23.382], [6.802, 10.284, 22.952], [5.655, 5.299, 17.94], [7.347, 4.004, 17.408], [0.083, 3.285, 21.565], [1.555, 10.281, 22.961], [5.655, 8.53, 23.375], [0.084, 10.282, 21.578], [9.715, 1.169, 16.394], [0.225, 4.338, 17.907], [5.65, 5.034, 23.373], [6.538, 9.235, 18.72], [8.091, 5.042, 23.314], [3.024, 6.972, 19.098], [0.062, 8.387, 17.142], [7.202, 6.756, 17.638], [0.823, -0.143, 16.635], [1.554, 6.777, 22.954], [8.179, 5.412, 16.067], [9.17, 9.82, 17.6], [4.214, 1.534, 21.853], [9.716, 6.494, 17.618], [5.652, 1.54, 23.376], [1.55, 2.776, 18.186], [9.163, 8.432, 19.756], [4.222, 8.528, 21.851], [9.988, 3.755, 13.835], [5.33, 10.284, 21.567], [4.297, 9.374, 11.441], [1.555, 3.281, 22.952], [5.336, 6.779, 21.553], [4.186, 5.191, 19.713], [6.442, 5.212, 13.088], [6.721, 9.543, 10.008], [0.342, 5.696, 13.762], [5.983, 2.328, 15.861], [2.933, 5.416, 15.01], [6.134, 5.58, 15.708], [0.702, 1.808, 10.597], [5.855, 8.354, 16.066], [6.897, 5.03, 19.578], [2.581, 10.453, 14.911], [1.434, 0.313, 19.212], [6.74, 1.392, 18.954], [3.913, 1.585, 19.667], [0.622, 7.918, 15.274], [7.857, 10.329, 13.457]]}, "run_times": ["melt and quench of 2 cells with the learned potential PET-MAD, 64 runs (159 atoms): 1,975 to 6,452 s each on 4 vCPUs (AMD EPYC, Intel Xeon).", "r²SCAN relaxation, 127 runs (159 atoms): 155 to 1,009 s each on 16 vCPUs (AMD EPYC, Intel Xeon).", "HSE06 single point, 4 runs (159 atoms): 439 to 896 s each on 16 vCPUs (AMD EPYC, Intel Xeon).", "r²SCAN relaxation (159 atoms): 468 s on 16 vCPUs (AMD EPYC)."]}